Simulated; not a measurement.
{"formula": "CuHg2GaTe4", "space_group": "I-42m", "property": "dielectric response", "method": {"name": "r²SCAN perturbation theory for the field, and r²SCAN+rVV10 finite displacements for the vibrations, at 0 K", "program": "dft", "known_error": "In our tests against measurements, in r²SCAN, electronic permittivities were typically 5% off (81 crystals)."}, "notes": ["The remaining notes are on the crystal's structure and ground state.", "r²SCAN+rVV10 puts Cu's and Ag's filled d levels too high, so such a compound's gap is typically 0.6 to 1.1 eV too narrow, and can close."], "caution": "Some of these results are doubtful; see the notes after them.", "values": {"static_permittivity": null, "electronic_permittivity": null, "ionic_permittivity": null, "refractive_index": null, "principal_refractive_indices": null, "birefringence": null, "reflectance_below_the_gap": null, "electronic_polarisability_Å3_per_formula_unit": null, "static_permittivity_tensor": null, "electronic_permittivity_tensor": null, "born_charges_e": null, "infrared_active_frequencies_cm-1": null, "permittivity_that_each_adds": null, "other_optical_frequencies_cm-1": null, "highest_polar_longitudinal_frequency_cm-1": null}, "structure": {"cell": {"a": 6.214, "c": 12.686}, "sites": [["Cu", "2a", 0, 0, 0], ["Hg", "4d", 0, 0.5, 0.25], ["Ga", "2b", 0, 0, 0.5], ["Te", "8i", 0.245, 0.245, 0.1117]], "relaxed_in": "r²SCAN+rVV10", "starting_structure": "a calculated one, made by putting other elements into a structure from the Materials Project or the Crystallography Open Database and relaxing it with the learned potential PET-OMat"}, "ground_state": {"method": "r²SCAN+rVV10", "program": "dft", "energy_above_hull_meV_per_atom": 13, "magnetic_order": "none"}, "notes_on_the_results": {"notes": ["The numbers that follow are only as calculated, and are too unsure to count as results. In r²SCAN+rVV10 the gap is only 0.08 eV, which is too small for us to rely on the response to a field.", "Electronic permittivity ε∞, with the ions held: 15.50 in the plane of a and b and 13.82 along c, with a mean of 14.94. Well below the gap and above the vibrations, the mean gives a refractive index of 3.865, and the birefringence is 0.219, with the lower index for a field along c. The least direct gap is only 0.08 eV in r²SCAN, whose gaps are usually too narrow, so the electronic permittivity and the figures that follow from it may be too large. In our tests r²SCAN's ε∞ was 7% above measurement in GaAs, but 29% in Cu₂O, whose band edge has d states.", "Born charges in e, as means over directions: Cu +0.91, Hg +2.90, Ga +2.61, Te −2.33 (principal values −2.94, −2.42 and −1.62).", "Static permittivity, with the ions free and the cell held: 24.3 in the plane of a and b and 17.7 along c, with a mean of 22.1. Of the 7.15 that the ions add to the mean permittivity, 3.61 comes from the vibration at 28 cm⁻¹ (kinetic energy 40% Te, 39% Hg and 12% Cu), 1.14 from that at 127 cm⁻¹ (74% Te and 23% Hg) and 0.81 from that at 111 cm⁻¹ (60% Hg and 30% Te). The polar vibrations' mean frequency, weighted by what each adds and taken over inverse squares, is 38 cm⁻¹.", "Optical vibrations at Γ, without the longitudinal shift, in cm⁻¹: 28* (×2), 33, 43* (×2), 68*, 111*, 115* (×2), 126, 127* (×2), 130, 140, 158*, 159* (×2), 160, 187*, 194* (×2). Those marked * are infrared-active. The lowest optical vibration's kinetic energy is 40% Te, 39% Hg and 12% Cu, and the highest one's 70% Ga and 30% Te. With the field that a long polar wave brings, the highest frequency in any direction is 200 cm⁻¹.", "Spin–orbit coupling closes the gap in r²SCAN+rVV10, so these values, which leave it out, may be far off.", "The remaining notes are on the crystal's structure and ground state.", "Another structure of this formula, one from Alexandria in space group I-4, lies 13 meV per atom below the crystal."]}, "run_times": {"this_property": ["r²SCAN+rVV10 finite-difference Γ-point phonons with their ground state (8 atoms, 147 k-points): 79 s on 16 vCPUs (AMD EPYC).", "r²SCAN DFPT permittivity and Born charges with their ground state (8 atoms, 147 k-points, 245-point k-mesh for the density and further k-points of its own for the field's response): 97 s on 16 vCPUs (AMD EPYC).", "Together these used 47 vCPU-minutes."]}}